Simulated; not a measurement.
{"step": "Al(CH3)3* + TiF4* → Al(CH3)3F* + TiF3*", "face": "γ-TiAl(110)", "about": "Part of a network of reactions for the thermal atomic layer deposition of TiAl on itself. The slab was cut from the crystal at rev-vdW-DF2's lattice (a = 2.808, c = 4.064 Å), and is 8.4 Å thick, with its lowest 57% of atoms held and Al outermost. Its indices are those of the usual four-atom cell, whose a is √2 times that one. In rev-vdW-DF2 it had the lowest surface energy, by only 1 to 3%, of 8 endings of 5 low-index faces that aren't polar, each in its smallest cell, at chemical potentials midway between those of the film's equilibria with its two neighbouring solids. In rev-vdW-DF2's tests of this slab with Cl, CO and an adatom, a finer k-mesh than the energies' moved an energy of adsorption by up to 0.02 eV (1.3%), a wider cell (where the site was the same) by 0.02 eV (1.4%), and more held layers by 0.09 eV (6.0%), where the percentages are of those energies' mean size. The film is taken to be this form of the crystal, though it may grow in another, or be amorphous. The clean slab has no moment in rev-vdW-DF2, but r²SCAN+rVV10 has a magnetic state that is 5 meV an atom lower, which isn't used.", "method": "Plane-wave PAW DFT in our DFT code. rev-vdW-DF2 made the structures and vibrations, from starts that learned potentials proposed, and r²SCAN+rVV10, optB88-vdW and RPBE are single points on those structures. optB88-vdW is close kin to rev-vdW-DF2, so their agreement shows little, and RPBE has no dispersion, so it binds large fragments too weakly. A star marks what is adsorbed. Each fragment is alone in its cell on a clean face, where a film that grows is crowded and rough. Energies are electronic, with no zero-point energy unless they say so. The slab is Al48Ti36, with its lowest 48 atoms held, in a cell of 1.37 nm² by 25 Å, with a dipole correction. Its k-mesh is 2×2 shifted for structures and 3×3 for energies, which are extrapolated from a Gaussian smearing of 0.2 eV. Each energy had a search for lower electronic states. rev-vdW-DF2's also tested for a magnet, and the other methods have spin only where it found one. Wavenumbers are with the slab held still, so by the reduced mass the stretch of a bond to one of its atoms is too low, by up to about half where that atom is much the lighter. Reactants and products are each at their lowest found, and apart, from runs that aren't among those timed here. For a metal complex that any cycle doses, a whole silane, H2, O2, O3 and N2O, that is only among the forms in which it lands from the gas. Atoms count as bonded within 1.22 times the sum of their covalent radii plus 0.1 Å, and hollows of different stacking aren't told apart.", "search": "The learned potential PET-MAD began 36 scans and 80 guesses with the bonds half made, and refined the lowest, which it also tried at 24 other places. Another learned potential climbed from 32 copies of the lowest tops. DFT tried 2 of the lowest paths, and a lower one may exist. Moves between sites and conformers are taken to be faster than the step. One calculator jumped between all these structures, which is the likely cause of any warning on its trajectory's energy.", "known_errors": ["Against 15 barriers of small molecules on Ru, Rh, Ir and NiAl, derived from measurements (three are those of functionals that match molecular beams, one of them RPBE), the mean absolute error was 0.41 eV (46% of the mean size) in rev-vdW-DF2, 0.50 (55%) in r²SCAN+rVV10, 0.35 (39%) in optB88-vdW and 0.16 (18%) in RPBE. On average rev-vdW-DF2 put the 7 from the gas 0.56 eV (77%) too low, the 5 splittings on the surface 0.29 eV (31%) too low and the 3 recombinations 0.28 eV (22%) too high. In rev-vdW-DF2, 29 differences between them of over 0.2 eV (0.87 on average) were 58% off, and 86% had the right sign. So rev-vdW-DF2 missed our pass mark (0.2 eV and 25%, with differences under 50% off and 85% right in sign). RPBE met it. Trends between faces are barely tested. No measured case had a halogen, a precursor or a large ligand, or was on Mo or a silicide.", "In all 26 whole reactions that were checked against tabulated enthalpies (of metal halides, carbonyls and RuO₄), all four methods put the way from the gaseous precursor to the film too far uphill, by a mean 1.6 to 1.9 eV a molecule (47% to 57% of the mean size). Their spread doesn't show this error, and how it's shared among the steps is unknown.", "A random 162 steps were searched again on PET-MAD alone, about three times as hard and from another seed. In rev-vdW-DF2 its top was over 0.1 eV lower (about 14% of a typical barrier) in 24, and that much higher in 11. Only 10 of the lower ones were converged saddles that lead to the products, and those were at most 0.5 eV lower.", "As a test of the program alone, VASP made r²SCAN+rVV10 single points on the same structures for 1099 steps of smaller fragments without spin. Its barriers differed from our DFT code's by a mean 0.004 eV (0.6% of their mean size), and by at most 0.03."], "outcome": "On the lowest proposed path DFT couldn't converge this step's saddle, so the barrier is only an estimate, which may be too high or too low. The top is no stationary point: DFT relaxed it with its reacting coordinates held where PET-MAD's path was highest, and with springs on any other bond within the adsorbate that was about to part. ", "reaction_energy_eV": {"rev-vdW-DF2": 0.76, "r²SCAN+rVV10": 0.98, "optB88-vdW": 0.61, "RPBE": 0.39, "range": "0.59 eV, 86% of their mean size (0.37 eV without RPBE)", "signs": "agree"}, "in_rev-vdW-DF2": {"apart": {"Al(CH3)3*": "Al to 4 Al and 1 Ti; C to 1 Al (×2)", "TiF4*": "Ti to 4 Al and 1 Ti; F to 1 Al (×4)", "Al(CH3)3F*": "F to 1 Al", "TiF3*": "Ti to 4 Al and 1 Ti; F to 1 Al (×3)"}, "at_the_top": {"bonds_to_the_slab_Å": {"Al1–Al(s)": [2.62, 2.7, 2.92, 3.12], "Al1–Ti(s)": [2.93], "C6–Al(s)": [2.13], "C10–Al(s)": [2.17], "Ti14–Al(s)": [2.7, 2.95, 3.05], "Ti14–Ti(s)": [2.76], "F15–Al(s)": [1.99], "F15–Ti(s)": [2.21, 2.28], "F16–Al(s)": [1.86], "F17–Al(s)": [1.73]}, "own_bonds_Å": {"Al1–C2": 1.98, "Al1–C6": 2.35, "Al1–C10": 2.25, "Ti14–F15": 2.13, "Ti14–F16": 2.04, "Ti14–F18": 1.79}, "bader_charge_e": -2.85, "bader_charges_e": {"Al1": 1.49, "C2": -0.69, "C6": -0.84, "C10": -0.86, "Ti14": 1.34, "F15": -0.91, "F16": -0.87, "F17": -0.92, "F18": -0.66}, "work_function_eV": {"clean": 4.29, "with_it": 4.46}, "d_band_centre_of_the_bonded_atoms_when_clean_eV": 1.13, "moment_of_the_cell_μB": 0.44, "largest_move_of_a_slab_atom_Å": 0.64, "wavenumbers_cm-1": "68i 68 84 87 96 107 114 124 132 144 145 162 170 181 185 190 241 243 254 260 284 292 302 336 374 383 391 515 541 574 607 628 650 655 673 702 1180 1190 1212 1371 1382 1388 1398 1400 1415 2877 2914 2919 2955 2977 2986 3010 3013 3016"}}, "notes": ["Past the top further bonds part, to give Al(CH3)2F* + TiF3* + CH3*, so the path doesn't end at the equation's products, and any backward rate follows only from detailed balance."], "doubts": ["Some of these results are doubtful; see the notes after them."], "notes_on_the_results": {"doubts": ["TiF3* has a moment, but r²SCAN+rVV10 would make the whole slab a magnet. So that method ran without spin, and its energy includes rev-vdW-DF2's change with spin, of -0.01 eV.", "TiF3* has a moment in RPBE that differs from rev-vdW-DF2's by over 2 μB, so that energy may include the slab's own magnetism.", "The top has a moment, but r²SCAN+rVV10 would make the whole slab a magnet. So that method ran without spin, and its energy includes rev-vdW-DF2's change with spin, of -0.02 eV."]}, "run_times": ["a search for a fragment's poses with the learned potential PET-MAD (97 atoms): 925 s on 16 vCPUs (Intel Xeon).", "a search for a step's saddles with the learned potential PET-MAD (102 atoms): 3,507 s on 16 vCPUs (AMD EPYC).", "rev-vdW-DF2 search for a saddle and its ends in our DFT code, with the learned potential PET-MAD choosing the steps, 2 runs (102 atoms): 4,479 to 4,496 s each on 16 vCPUs (AMD EPYC, Intel Xeon).", "rev-vdW-DF2 relaxation of a slab in our DFT code (84 atoms): 24 s on 16 vCPUs (AMD EPYC).", "rev-vdW-DF2 single point on a slab in our DFT code, with a search for lower electronic states, 3 runs (84 to 102 atoms): 22 to 260 s each on 16 vCPUs (AMD EPYC).", "r²SCAN+rVV10 single point on a slab in our DFT code, with a search for lower electronic states, 2 runs (84 to 102 atoms): 85 to 159 s each on 16 vCPUs (AMD EPYC).", "optB88-vdW single point on a slab in our DFT code, with a search for lower electronic states (84 atoms): 35 s on 16 vCPUs (AMD EPYC).", "RPBE single point on a slab in our DFT code, with a search for lower electronic states (84 atoms): 26 s on 16 vCPUs (AMD EPYC).", "searches for saddles and their ends with a learned potential, and not DFT (102 atoms): 38 s on one shared H100.", "rev-vdW-DF2 single point on a slab in our DFT code, with a search for lower electronic states (102 atoms): 162 s on 32 vCPUs (AMD EPYC).", "optB88-vdW single point on a slab in our DFT code, with a search for lower electronic states (102 atoms): 182 s on 32 vCPUs (AMD EPYC).", "RPBE single point on a slab in our DFT code, with a search for lower electronic states (102 atoms): 696 s on 32 vCPUs (Intel Xeon).", "rev-vdW-DF2 force constants of an adsorbate by finite differences in our DFT code, 3 runs (102 atoms): 745 to 1,306 s each on 16 vCPUs (AMD EPYC, Intel Xeon)."]}